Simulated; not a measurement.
{"formula": "Sc4Pt3Zn", "space_group": "R-3m", "property": "optical response and colour of a metal", "method": {"name": "r²SCAN", "program": "dft", "known_error": "In our tests on 21 metals, its reflectance near 633 nm missed the measured one by 4 percentage points in the median, but by 19 to 28 in copper, TiN and AuAl₂, and in an earlier test by 38 in VN."}, "notes": ["The spectrum is that of independent particles, without local fields or spin–orbit coupling. The free electrons' damping isn't calculated, but taken as 0.1 eV. The transitions between bands are smeared by 0.1 eV, and their lifetimes, which would smooth peaks and dips, are left out.", "A reflectance is a flat surface's at normal incidence, and the colour is that of its mirror reflection in daylight. They and ε are means over polarisations. The film is free-standing and has that mean ε, and the sunlight is AM1.5G. The sphere is far smaller than the wavelength, and a value for a range is a mean over photon energy. The dip is the lowest clear local minimum from 390 to 750 nm, and its place is only rough.", "The lowest plasmon is taken as the first energy at which ε₁ rises through zero with an ε₂ under 2, or under 5 if that zero is sharp. The strongest peak of energy loss can lie far higher. Over 8 eV ε₁ often grazes zero, so the plasmon can be many eV wide, and another zero could have counted. Its energy hasn't been tested against measurement."], "structure": {"cell": {"a": 4.652, "c": 22.886}, "sites": [["Sc", "6c", 0, 0, 0.123], ["Sc", "6c", 0, 0, 0.3732], ["Pt", "3a", 0, 0, 0], ["Pt", "6c", 0, 0, 0.2447], ["Zn", "3b", 0, 0, 0.5]], "relaxed_in": "r²SCAN", "starting_structure": "a calculated one from the Alexandria database"}, "values": {"unscreened_plasma_energy_of_free_electrons_eV": 4.73, "least_unscreened_plasma_energy_over_polarisations_eV": 4.28, "polarisation_of_plasmon_and_onset": "across c", "lowest_plasmon_eV": 12.41, "interband_onset_eV": null, "reflectance_percent": {"450 nm": 24, "550 nm": 42, "633 nm": 58, "650 nm": 60}, "permittivity_at_633_nm": {"ε1": -5.5, "ε2": 7.0}, "dip_in_reflectance": {"wavelength_nm": 450, "reflectance_percent": 24}, "interband_ε2": {"0.5 eV": 82, "0.75 eV": 41, "1 eV": 20, "1.25 eV": 14, "1.5 eV": 9.5, "2 eV": 6.4, "3 eV": 5.5, "5 eV": 14}, "plasmonic_quality_−ε1/ε2_at_633_nm": 0.78, "colour_CIELAB": {"L*": 71, "a*": 10, "b*": 24, "C*": 26}, "sunlight_absorbed_by_an_opaque_piece_percent": 39, "daylight_through_a_10_nm_film_percent": 56, "width_of_hyperbolic_range_eV": 0.0, "absorption_of_a_small_sphere_in_water_um2_per_um3": {"400 to 700 nm": 28, "700 to 1350 nm": 6.2}, "mean_interband_ε2_from_800_to_2500_nm": 28}, "ground_state": {"method": "r²SCAN", "program": "dft", "energy_above_hull_meV_per_atom": 8, "magnetic_order": "none"}, "notes_on_the_results": {"notes": ["The free electrons' plasma energy is 4.73 eV (4.9 across c and 4.3 along c). The plasmon is given for light polarised across c, where the crystal conducts best. That polarisation's ε₁ first rises through zero at 2.39 eV, but with an ε₂ of 4.4 that is too damped to count as a plasmon. With such a loss a zero counts only if its width is under a fifth of its energy, and this one's width is 0.72 eV. The lowest zero that is sharp, or has little loss, is the plasmon at 12.41 eV.", "Up to 8 eV, the mean ε₂ of the transitions between bands has a local peak of 17 at 4.7 eV. For light polarised across c, the ε₂ of the transitions between bands is already over 1 at 0.3 eV, the lowest energy that is looked at, so no onset is given. A clear window, in which it stays under 1 just above the plasmon, is looked for only where the plasmon lies under 5 eV.", "At 633 nm, depending on the polarisation, it reflects 59% across c and 57% along c, a contrast of 2 points.", "Between 0.5 and 5 eV, a small sphere of it in water absorbs with its most prominent peak at 2.24 eV, where its cross-section for each volume is 41 μm² per μm³ and ε is −1.8 + 4.8i for the polarisation that absorbs most. The sphere's plasmon needs ε₁ near −3.5 and a small ε₂.", "From 2.39 eV to 2.45 eV, ε₁ is negative for one polarisation and positive for another. But to count as hyperbolic it has to be larger in size than ε₂ in both, and no such range is 0.05 eV wide. Within that stretch it comes nearest at 2.41 eV, where ε is 0.26 + 4.4i across c and −0.48 + 6.2i along c."]}, "run_times": {"this_property": ["r²SCAN single point with independent-particle optics (8 atoms, 500 k-points, 134 bands, k·p interpolation between the k-points): 72 s on 4 vCPUs (AMD EPYC)."]}}